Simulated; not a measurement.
{"formula": "BaNb(BO3)2", "space_group": "R-3", "property": "band gap", "method": {"name": "HSE06, without phonons or spin–orbit coupling", "program": "dft", "known_error": "In our one test on a magnet of a 4d or 5d metal HSE06's gap was about 2 eV wider than the measured one, and in 44 magnetic insulators of 3d metals it missed by 0.7 eV on average."}, "notes": ["Whether the gap is direct is judged in the zone of the magnetic cell, which is twice as large as the crystal's primitive cell and folds its bands.", "An atomic sphere holds only a third to three quarters of a 4d or 5d ion's spin.", "The remaining notes are on the crystal's structure and ground state.", "r²SCAN can choose the wrong magnetic order, or give one to a crystal that really has none."], "caution": "Some of these results are doubtful; see the notes after them.", "values": {"band_gap_eV": 1.79, "gap_type": "indirect", "least_direct_gap_eV": 1.88, "sizes_of_the_largest_moments_within_atomic_spheres_μB": {"Nb": 0.5}}, "structure": {"cell": {"a": 5.197, "c": 16.386}, "sites": [["Ba", "3a", 0, 0, 0], ["Nb", "3b", 0, 0, 0.5], ["B", "6c", 0, 0, 0.2362], ["O", "18f", 0.0333, 0.4733, 0.9053]], "relaxed_in": "r²SCAN", "starting_structure": "a calculated one from the Alexandria database"}, "ground_state": {"method": "r²SCAN", "program": "dft", "energy_above_hull_meV_per_atom": 52, "band_gap_eV": 0.45, "magnetic_order": "antiferromagnetic", "kind_of_order_is_decided_in_this_method": false}, "notes_on_the_results": {"notes": ["HSE06 can hold up moments and open a false gap in a compound of a 4d or 5d metal that is really a metal, as many ruthenates and molybdates are.", "The remaining notes are on the crystal's structure and ground state.", "The magnetic order is undecided, since the lowest states are too close to rank with confidence.", "The gap depends on the order: in r²SCAN and on the same k-points, another state, with a net moment of 1.0 μB per formula unit, has a gap that is 0.07 eV narrower."]}, "run_times": {"this_property": ["HSE06 single point with band energies (20 atoms, 36 k-points, bands at 6 k-points, spin-polarised): 46 s on 16 vCPUs (AMD EPYC)."]}}